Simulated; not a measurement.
{"formula": "MgFeSiO4", "space_group": "Pnma", "property": "band gap", "method": {"name": "HSE06, without phonons or spin–orbit coupling", "program": "dft", "known_error": "In our tests on 44 magnetic insulators of 3d metals, HSE06 missed the measured gap, mostly an edge of absorption, by 0.7 eV on average, and was usually too wide."}, "notes": ["Excitations within a partly filled d shell can absorb light far below this gap.", "The remaining notes are on the crystal's structure and ground state.", "r²SCAN+U can choose the wrong magnetic order, or give one to a crystal that really has none."], "structure": {"cell": {"a": 10.32, "b": 5.982, "c": 4.832}, "sites": [["Mg", "4c", 0.2226, 0.25, 0.4939], ["Fe", "4a", 0, 0, 0], ["Si", "4c", 0.4017, 0.25, 0.9301], ["O", "4c", 0.0498, 0.25, 0.7014], ["O", "4c", 0.4024, 0.25, 0.2672], ["O", "8d", 0.1676, 0.5342, 0.285]], "relaxed_in": "r²SCAN+U (U = 2.5 eV on Fe)", "starting_structure": "a calculated one from the Materials Project"}, "values": {"band_gap_eV": 3.92, "gap_type": "direct", "valence_top_at": "Γ", "conduction_bottom_at": "Γ", "least_direct_gap_eV": 3.92, "sizes_of_the_largest_moments_within_atomic_spheres_μB": {"Fe": 3.5}}, "ground_state": {"method": "r²SCAN+U", "program": "dft", "energy_above_hull_meV_per_atom": 2, "band_gap_eV": 3.33, "magnetic_order": "antiferromagnetic"}, "run_times": {"this_property": ["HSE06 single point with band energies (28 atoms, 16 k-points, bands at 4 k-points, spin-polarised): 95 s on 16 vCPUs (AMD EPYC)."]}}